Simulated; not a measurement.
{"formula": "Sr3MgIn2", "space_group": "P4/mmm", "property": "orbital make-up of the electronic states", "method": {"name": "r²SCAN, with Löwdin's projections of the states", "program": "our DFT code", "known_error": "In our tests on 61 crystals, our DFT code and VASP agreed within 0.05 eV on a centre and 1 point on a share nine times in ten, but another choice of orbitals often changes a share by 10 to 60% of itself, and typically moves a centre by 0.1 eV, or by 0.3 for an early metal's d and 0.7 for a metal's p."}, "notes": ["Our DFT code projects the states on free atoms' orbitals, made orthogonal by Löwdin's method, and our own script averages over energy, so counts and shares are approximate.", "A shell's centre is the mean energy of the middle 80% of its filled states, over all its element's atoms, and its marks are the means around their 10% and 90% points. Its count includes its share of the bonds, so a formally empty shell has one too.", "Energies are from the Fermi level, and states are counted down to −17 eV. A shell may have gaps between its marks, so its centre is a mean and needn't be a level. Weight in a distant band can pull a mark far out, and the centre too.", "Densities of states are of both spins, and are converged to about 5%, except beside narrow peaks and in dips. Those at the Fermi level are averaged over about 0.1 eV, so beside a steep edge they take in its tail.", "The rest of the states lies in shells that aren't named, such as most elements' outer s, or in no orbital, as between the atoms. Most metals' empty p shells aren't projected on, so their neighbours' counts and shares take in part of that weight.", "The empty d shell of Sr is projected on for the shares, and not for the counts.", "The d shell of Sr is wide enough to take in part of the neighbours' states, so its weight at the Fermi level can be too high.", "These states are calculated without spin–orbit coupling, which would split In 5p."], "values": {"filled_shells": {"In 5s": {"electrons_per_atom": 1.7, "centre_eV": -5.15, "lower_mark_eV": -6.1, "upper_mark_eV": -2.8}, "In 5p": {"electrons_per_atom": 2.8, "centre_eV": -1.18, "lower_mark_eV": -3.0, "upper_mark_eV": -0.3}}, "states_at_the_fermi_level_per_eV_per_atom": 0.63, "mean_states_per_eV_per_atom_in_ranges_from_the_fermi_level": {"−1.5 to 0 eV": 0.69, "−0.3 to 0 eV": 0.63, "0 to 0.3 eV": 0.6, "0 to 1.5 eV": 0.56}, "shares_at_the_fermi_level_percent": {"Sr 4d": 46, "In 5p": 37, "In 5s": 2, "the rest": 15}, "states_at_the_fermi_level_per_eV_per_atom_of_its_element": {"Sr 4d": 0.58, "In 5s": 0.03, "In 5p": 0.71}}, "structure": {"cell": {"a": 4.098, "c": 12.324}, "sites": [["Sr", "1a", 0, 0, 0], ["Sr", "2g", 0, 0, 0.3222], ["Mg", "1d", 0.5, 0.5, 0.5], ["In", "2h", 0.5, 0.5, 0.1636]], "relaxed_in": "r²SCAN", "starting_structure": "a calculated one from the Alexandria database"}, "ground_state": {"method": "r²SCAN", "program": "our DFT code", "energy_above_hull_meV_per_atom": 46, "magnetic_order": "none"}, "notes_on_the_results": {"notes": ["Within 1.5 eV of the Fermi level the density of states, per eV and atom and averaged over about 0.1 eV, is highest (0.85) at −0.65 eV. Within 1.5 eV of the Fermi level it is lowest (0.51) at +0.85 eV."]}, "run_times": {"this_property": ["Our DFT code, r²SCAN single point with density of states, 2 runs (6 atoms, 243 k-points, 1,536-point k-mesh for the density of states): 38 to 39 s each on 4 vCPUs (AMD EPYC).", "Of these, the runs added for the analysis of the shells (methods run: r²SCAN) used 2.5 vCPU-minutes.", "Of these, the runs added for the analysis of the Fermi level (methods run: r²SCAN) used 2.6 vCPU-minutes.", "A calculation may also rest on runs that weren't added for it."]}}